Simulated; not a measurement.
{"material": "amorphous SiO₂/largely crystalline HfO₂ with an oxide layer of 75% P and 25% Ga", "family": "dipole layers between amorphous silica and largely crystalline hafnia", "design": {"dopant": "P", "codopant": "Ga", "share": 25}, "added_cations_1e14_per_cm2": {"Ga": 1.81, "P": 5.44}, "method": "Learned potentials made this structure. NEP89 quenched the two films, and PET-MAD relaxed them, and then, with every mass set to 25 u, melted the middle of the stack at 5000 K, held it at 3200 K for 4.5 ps, cooled it to 1400 K in 9 ps and then to 100 K, and relaxed it. r²SCAN at 500 eV (PAW, Γ point, dipole correction) then relaxed it for up to 12 steps, towards 0.12 eV/Å. Atoms tagged 0 stayed where the potentials put them, and those tagged 2 moved as one body. The undoped stacks' and crystalline oxides' values were calculated beforehand in the DFT code, with the same PAW files. A threshold shift is the vacuum step of a blank, which is the same stack with a layer of HfO₂, less this stack's. In trials with P alone, no chain of bonds joined the silica to the hafnia in 3 of 16 cells. The shift of such a cell is that of two separate faces with the oxide between them, and not of a bonded gate stack.", "check_against_measurements": "This method missed its check: for six elements, differences between mean shifts were 0.32 V off, where 0.25 was allowed and predicting no change gives 0.44. That supports a large change's direction, and not its size. The other quantities are unchecked. No measured shift was compared for Ga. No measured shift was compared for P.", "limits": "There is no silicon channel, gate metal or fixed charge, and the layer was put at the interface by hand. The potentials have no explicit long-range electrostatics. PET-MAD's energies favour large dipoles more than r²SCAN's do, so it probably exaggerates differences between layers. The slab's free faces can set its gap. The melt's height is fixed by an assumed volume for each oxide, which the added thickness mostly repeats.", "note": "This is one small glass. Its step scatters from glass to glass by 0.6 to 1.2 V, depending on the layer, so only the mean of many is a prediction. A state's shares are as the DFT code divides it among the atoms, and another division would give other shares.", "zero_of_the_shifts": "The blank only adds HfO₂ to HfO₂, which should shift nothing, yet its vacuum step lies 0.26 ± 0.05 V from that of the stack with no layer, for an unknown cause. So the zero of these shifts is unsure by about that much, and those from the blank were mostly more negative than the measured ones.", "threshold_shift_of_all_cells_V": {"mean": -0.287, "standard_error": 0.1, "cells": 124, "mean_from_the_stack_with_no_layer": -0.021}, "r2SCAN": {"vacuum_step_hafnia_less_silica_eV": -1.6, "slab_gap_eV": 4.057, "highest_filled_state_shares": {"Si": 0.0, "O": 0.95, "Hf": 0.01, "P": 0.04, "Ga": 0.0}, "lowest_empty_state_shares": {"Si": 0.0, "O": 0.39, "Hf": 0.6, "P": 0.0, "Ga": 0.0}, "threshold_shift_V": -0.016, "largest_force_left_eV_per_angstrom": 0.083, "dopants": {"Ga": {"effective_coordination_number": 4.71, "oxygen_bond_angstrom": 1.912, "share_of_its_oxygens_on_Si": 0.1, "share_of_its_oxygens_on_Hf": 0.7}, "P": {"effective_coordination_number": 3.87, "oxygen_bond_angstrom": 1.538, "share_of_its_oxygens_on_Si": 0.14, "share_of_its_oxygens_on_Hf": 0.68}}, "Si_O_Si_bridges": 46, "oxygens_on_one_Si": 4, "O_O_bonds": 0}, "structure_from_the_learned_potentials": {"cell_angstrom": [10.5, 10.5, 30.0], "elements": "Si O Si O O O O O O Si O O O O Si Si O Si O Si O O O O Si O Si Si O O Si O O Si Si Si O O O Si O Si O O O Si Si Si Si O O O O O O O O O O O Si Si O O Si O O Si O O O O Hf O O O O O O O O O O O Hf Hf Hf O Hf O O O O O Hf Hf O O Hf O Hf O O O Hf O O O O Hf Hf O O Hf O O O O Hf Hf O O Hf Hf O O Hf O O Hf O O O Hf Hf O O O Hf O Hf O Hf O P P Ga O O Ga P P O O P P O O O O O O O O O O O O O O", "tags": "11101010110010101110000110000110000010011010110111100110111000100001110011112122211211121222111221212222121122212221211121121112211112211221222211111111111111111111111111", "positions_angstrom": [[4.88, 9.699, 11.663], [10.331, 1.116, 10.442], [2.396, 8.32, 11.797], [9.895, 1.526, 6.309], [6.497, 2.655, 13.069], [2.95, 8.216, 5.587], [1.272, 9.158, 12.691], [3.954, 6.67, 9.012], [8.87, 2.71, 12.061], [9.804, 1.408, 11.964], [7.539, 0.433, 5.541], [5.524, 9.154, 5.512], [1.904, 6.784, 11.944], [8.316, 4.594, 7.953], [7.814, 9.668, 11.642], [4.426, 3.384, 8.835], [3.03, 2.829, 12.727], [7.224, 4.759, 9.188], [2.142, 2.169, 10.494], [0.412, 2.685, 6.852], [1.203, 8.597, 7.498], [1.874, 0.763, 8.476], [1.94, 2.366, 6.436], [7.66, 6.291, 9.7], [8.859, 7.057, 10.54], [10.326, 4.081, 6.287], [7.068, 9.426, 5.982], [8.041, 10.284, 8.582], [0.317, 2.795, 8.481], [5.125, 8.945, 10.22], [1.466, 3.219, 12.939], [9.375, 7.399, 7.532], [2.1, 6.208, 7.081], [9.219, 7.242, 5.915], [4.06, 9.236, 6.242], [2.875, 1.327, 7.286], [1.085, 4.28, 11.794], [3.12, 4.274, 8.506], [8.546, 5.795, 5.59], [7.568, 3.636, 12.205], [6.347, 9.856, 12.333], [1.636, 7.568, 6.308], [8.15, 8.09, 11.57], [5.764, 4.244, 8.482], [7.217, 3.967, 10.638], [3.52, 2.126, 11.337], [8.265, 1.59, 6.418], [3.979, 8.306, 9.272], [0.926, 5.741, 11.152], [4.533, 3.004, 10.421], [7.67, 10.231, 10.121], [0.289, 7.352, 5.382], [3.415, 0.221, 6.243], [9.822, 5.963, 11.238], [2.597, 8.634, 10.174], [9.588, 9.929, 8.246], [7.722, 4.947, 13.138], [4.151, 0.647, 11.521], [8.947, 0.082, 12.38], [7.849, 1.303, 7.996], [10.303, 8.498, 8.296], [2.657, 5.803, 8.556], [1.424, 5.836, 9.606], [7.112, 9.356, 7.614], [8.732, 4.411, 6.409], [4.313, 8.902, 7.793], [8.168, 8.371, 5.381], [0.996, 1.702, 9.483], [3.843, 8.705, 12.45], [10.033, 7.983, 9.809], [4.19, 2.051, 7.932], [7.878, 3.098, 5.916], [2.81, 1.33, 17.096], [4.431, 0.561, 20.924], [2.286, 0.346, 18.876], [7.877, 5.967, 20.933], [0.868, 4.183, 24.618], [9.653, 10.366, 19.308], [4.37, 4.183, 24.618], [0.869, 9.432, 24.619], [9.621, 1.774, 22.609], [2.528, 3.114, 16.073], [6.569, 8.497, 17.301], [7.869, 9.431, 24.618], [6.698, 2.415, 17.34], [7.866, 9.518, 18.534], [6.232, 6.992, 20.383], [4.371, 9.432, 24.618], [2.526, 6.849, 20.268], [6.12, 9.749, 22.799], [6.118, 1.776, 22.609], [9.621, 9.748, 22.798], [6.615, 8.826, 20.052], [2.837, 7.998, 18.733], [9.77, 1.506, 20.51], [2.619, 8.281, 24.189], [4.366, 6.992, 24.556], [0.195, 9.868, 14.877], [9.62, 3.032, 24.191], [9.16, 5.478, 15.819], [4.37, 5.617, 23.088], [7.872, 4.182, 24.619], [7.872, 6.99, 24.559], [4.371, 1.742, 24.566], [9.65, 6.83, 20.344], [2.619, 4.501, 22.8], [0.968, 0.368, 21.013], [6.795, 0.868, 18.589], [9.621, 4.496, 22.796], [6.12, 3.031, 24.192], [9.621, 8.281, 24.19], [1.037, 2.88, 20.896], [0.87, 6.99, 24.563], [4.371, 0.37, 23.093], [2.614, 7.027, 22.605], [4.409, 6.18, 20.857], [0.871, 1.741, 24.564], [4.644, 1.873, 14.629], [0.866, 4.02, 19.319], [2.76, 8.222, 16.706], [2.622, 1.779, 22.611], [6.989, 1.576, 15.461], [2.636, 1.597, 20.497], [2.62, 3.033, 24.193], [4.652, 2.452, 17.533], [0.781, 5.596, 20.782], [4.265, 3.978, 18.896], [6.121, 4.499, 22.801], [6.121, 7.025, 22.607], [6.029, 1.721, 20.45], [8.801, 7.818, 18.961], [2.459, 2.806, 18.722], [9.741, 2.861, 19.154], [7.871, 0.367, 23.091], [0.869, 5.618, 23.089], [0.774, 8.104, 20.322], [6.72, 6.404, 15.984], [7.87, 1.74, 24.561], [0.871, 0.369, 23.092], [2.644, 5.259, 19.048], [7.872, 5.616, 23.089], [9.623, 7.024, 22.607], [6.12, 8.282, 24.189], [2.621, 9.753, 22.802], [0.002, 10.167, 16.421], [9.437, 4.679, 17.077], [7.501, 5.166, 14.912], [3.356, 10.052, 16.491], [6.285, 3.393, 19.214], [0.905, 9.632, 19.284], [0.675, 8.543, 14.057], [5.928, 7.14, 17.038], [0.572, 1.853, 12.898], [7.84, 0.985, 21.008], [6.01, 2.414, 14.563], [1.596, 4.266, 15.8], [0.752, 9.065, 17.278], [6.22, 3.815, 15.34], [5.829, 6.318, 18.396], [0.761, 0.978, 16.641], [9.033, 10.141, 16.764], [1.11, 4.056, 14.334], [10.067, 7.62, 13.849], [4.506, 7.288, 16.508], [9.851, 5.409, 18.392], [8.287, 3.706, 17.242], [0.312, 3.871, 16.798], [4.217, 3.05, 20.59], [1.899, 8.089, 14.863], [2.014, 5.633, 16.168]]}, "structure_after_r2SCAN": {"cell_angstrom": [10.5, 10.5, 30.0], "elements": "Si O Si O O O O O O Si O O O O Si Si O Si O Si O O O O Si O Si Si O O Si O O Si Si Si O O O Si O Si O O O Si Si Si Si O O O O O O O O O O O Si Si O O Si O O Si O O O O Hf O O O O O O O O O O O Hf Hf Hf O Hf O O O O O Hf Hf O O Hf O Hf O O O Hf O O O O Hf Hf O O Hf O O O O Hf Hf O O Hf Hf O O Hf O O Hf O O O Hf Hf O O O Hf O Hf O Hf O P P Ga O O Ga P P O O P P O O O O O O O O O O O O O O", "tags": "11101010110010101110000110000110000010011010110111100110111000100001110011112122211211121222111221212222121122212221211121121112211112211221222211111111111111111111111111", "positions_angstrom": [[4.935, 9.636, 11.629], [10.398, 1.027, 10.425], [2.438, 8.278, 11.682], [9.895, 1.526, 6.309], [6.406, 2.673, 12.884], [2.95, 8.216, 5.587], [1.242, 9.15, 12.399], [3.954, 6.67, 9.012], [8.823, 2.512, 11.934], [9.853, 1.299, 11.933], [7.539, 0.433, 5.541], [5.524, 9.154, 5.512], [1.966, 6.736, 11.859], [8.316, 4.594, 7.953], [7.846, 9.615, 11.637], [4.426, 3.384, 8.835], [3.107, 2.719, 12.685], [7.22, 4.756, 9.151], [2.176, 2.136, 10.479], [0.412, 2.685, 6.852], [1.203, 8.597, 7.498], [1.874, 0.763, 8.476], [1.94, 2.366, 6.436], [7.656, 6.268, 9.699], [8.87, 7.025, 10.523], [10.326, 4.081, 6.287], [7.068, 9.426, 5.982], [8.041, 10.284, 8.582], [0.317, 2.795, 8.481], [5.193, 8.874, 10.199], [1.554, 3.182, 12.801], [9.375, 7.399, 7.532], [2.1, 6.208, 7.081], [9.219, 7.242, 5.915], [4.06, 9.236, 6.242], [2.875, 1.327, 7.286], [1.147, 4.227, 11.655], [3.12, 4.274, 8.506], [8.546, 5.795, 5.59], [7.61, 3.528, 12.059], [6.38, 9.814, 12.335], [1.636, 7.568, 6.308], [8.135, 8.036, 11.547], [5.764, 4.244, 8.482], [7.254, 3.89, 10.532], [3.579, 2.051, 11.277], [8.265, 1.59, 6.418], [4.024, 8.289, 9.248], [0.943, 5.717, 11.092], [4.567, 2.984, 10.405], [7.692, 10.219, 10.13], [0.289, 7.352, 5.382], [3.415, 0.221, 6.243], [9.847, 5.934, 11.212], [2.638, 8.643, 10.091], [9.588, 9.929, 8.246], [7.951, 4.79, 12.978], [4.214, 0.582, 11.44], [9.027, -0.033, 12.374], [7.849, 1.303, 7.996], [10.303, 8.498, 8.296], [2.657, 5.803, 8.556], [1.388, 5.847, 9.543], [7.112, 9.356, 7.614], [8.732, 4.411, 6.409], [4.313, 8.902, 7.793], [8.168, 8.371, 5.381], [1.008, 1.694, 9.47], [3.864, 8.657, 12.387], [10.033, 7.973, 9.806], [4.19, 2.051, 7.932], [7.878, 3.098, 5.916], [3.437, 1.239, 16.473], [5.058, 0.247, 20.421], [2.928, 0.124, 18.309], [8.485, 5.522, 20.503], [1.517, 3.786, 24.106], [10.276, 9.897, 18.954], [5.019, 3.786, 24.106], [1.518, 9.035, 24.107], [10.27, 1.376, 22.097], [3.126, 3.328, 15.798], [7.223, 8.42, 16.847], [8.518, 9.034, 24.106], [7.31, 2.108, 16.97], [8.369, 9.309, 18.32], [6.94, 6.71, 19.819], [5.02, 9.034, 24.106], [3.11, 6.547, 19.757], [6.769, 9.352, 22.287], [6.767, 1.378, 22.097], [10.27, 9.351, 22.286], [6.938, 8.608, 19.626], [3.115, 7.866, 18.243], [10.412, 1.104, 20.017], [3.268, 7.884, 23.677], [5.015, 6.594, 24.044], [0.414, 9.945, 14.574], [10.27, 2.635, 23.679], [9.473, 5.428, 15.677], [5.019, 5.219, 22.576], [8.521, 3.785, 24.107], [8.521, 6.593, 24.047], [5.02, 1.344, 24.054], [10.221, 6.456, 19.922], [3.268, 4.103, 22.288], [1.662, -0.022, 20.491], [7.261, 0.584, 18.208], [10.27, 4.099, 22.284], [6.769, 2.634, 23.68], [10.27, 7.883, 23.678], [1.649, 2.5, 20.425], [1.519, 6.593, 24.051], [5.02, -0.028, 22.581], [3.263, 6.63, 22.093], [5.062, 5.84, 20.221], [1.52, 1.344, 24.052], [4.796, 1.788, 14.615], [1.438, 3.682, 18.903], [3.082, 8.094, 16.176], [3.271, 1.382, 22.098], [7.227, 1.398, 15.018], [3.277, 1.268, 19.953], [3.269, 2.636, 23.681], [5.234, 2.138, 17.203], [1.435, 5.247, 20.345], [4.847, 3.741, 18.466], [6.77, 4.102, 22.288], [6.77, 6.627, 22.095], [6.605, 1.452, 20.002], [8.978, 7.442, 18.814], [3.049, 2.574, 18.267], [10.33, 2.497, 18.697], [8.52, -0.031, 22.579], [1.518, 5.221, 22.577], [1.289, 7.734, 19.881], [6.983, 6.491, 15.308], [8.519, 1.343, 24.049], [1.52, -0.028, 22.58], [3.189, 5.02, 18.514], [8.521, 5.218, 22.577], [10.272, 6.627, 22.095], [6.769, 7.884, 23.677], [3.27, 9.355, 22.289], [0.42, 10.273, 16.12], [9.901, 4.503, 16.792], [7.836, 5.047, 14.728], [3.654, 9.916, 15.821], [6.894, 3.171, 18.728], [1.636, 9.266, 18.808], [0.717, 8.567, 13.801], [6.419, 7.158, 16.552], [0.577, 1.878, 12.866], [8.456, 0.566, 20.466], [6.164, 2.34, 14.4], [2.098, 4.374, 15.523], [1.139, 9.052, 16.825], [6.533, 3.671, 15.237], [6.434, 6.199, 17.807], [1.298, 1.018, 16.243], [9.479, 10.393, 16.572], [1.416, 4.119, 14.155], [10.051, 7.702, 13.708], [4.964, 7.437, 16.198], [10.248, 5.135, 18.166], [8.921, 3.358, 16.773], [0.873, 3.906, 16.533], [4.831, 2.755, 20.133], [1.986, 8.02, 14.459], [2.431, 5.79, 15.809]]}, "run_times": ["melt and quench of 2 cells with the learned potential PET-MAD, 64 runs (170 atoms): 2,056 to 5,456 s each on 4 vCPUs (AMD EPYC, Intel Xeon).", "r²SCAN relaxation, 127 runs (170 atoms): 117 to 1,226 s each on 16 vCPUs (AMD EPYC, Intel Xeon).", "HSE06 single point, 4 runs (170 atoms): 515 to 1,251 s each on 16 vCPUs (AMD EPYC, Intel Xeon)."]}